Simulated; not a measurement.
{"formula": "C18H18N4O8S2Zn", "space_group": "P-1", "property": "refractive index and optical absorption", "method": {"name": "r²SCAN+rVV10 by independent particles, moved to HSE06's gap, without excitons, local fields, phonons or spin–orbit coupling", "program": "dft", "known_error": "In our tests on three crystals of molecules or rare-gas atoms the refractive index was 6 to 9% too high, partly because their relaxed cells are denser than the measured ones."}, "notes": ["Local fields, which are strong in a molecule or a molecular ion, would lower the index most along its bonds, and can halve the birefringence, though they hardly changed a carbonate's.", "The onsets rest on HSE06's gap, which is too narrow in such crystals, and leave out excitons, which lower a real edge and so take back much of that error, or reverse it. In our two tests, that gap lay 0.3 and 0.4 eV above the measured edge of absorption.", "Coordinates of k are in the reciprocal axes of the conventional cell.", "The remaining notes are on the crystal's structure and ground state.", "In a crystal of molecules, the gap in r²SCAN+rVV10 was typically 35 to 45% narrower than by G₀W₀ in our tests."], "structure": {"cell": {"a": 6.186, "b": 6.727, "c": 12.505, "alpha": 101.95, "beta": 95.27, "gamma": 106.49}, "sites": [["N", "2i", 0.0419, 0.9272, 0.832], ["N", "2i", 0.1102, 0.3091, 0.5876], ["H", "2i", 0.0818, 0.7089, 0.0845], ["H", "2i", 0.2188, 0.7037, 0.9878], ["H", "2i", 0.254, 0.6255, 0.2353], ["H", "2i", 0.2983, 0.2519, 0.4161], ["H", "2i", 0.2864, 0.3516, -0.0212], ["H", "2i", 0.3054, 0.1486, 0.2139], ["H", "2i", 0.3934, 0.9997, 0.8617], ["H", "2i", 0.4299, 0.9043, 0.6633], ["H", "2i", 0.3978, 0.3542, 0.0983], ["Zn", "1a", 0, 0, 0], ["C", "2i", 0.0565, 0.3605, 0.6907], ["C", "2i", 0.0667, 0.8179, 0.6064], ["C", "2i", 0.0717, 0.7537, 0.4883], ["C", "2i", 0.1421, 0.1945, 0.3569], ["C", "2i", 0.146, 0.1385, 0.2448], ["C", "2i", 0.1704, 0.661, 0.3056], ["C", "2i", 0.2351, 0.4436, 0.7915], ["C", "2i", 0.2438, 0.942, 0.7976], ["C", "2i", 0.2627, 0.8895, 0.6866], ["O", "2i", 0.1615, 0.4603, 0.8841], ["O", "2i", 0.1918, 0.8037, 0.0504], ["O", "2i", 0.3086, 0.2584, 0.0269], ["O", "2i", 0.4404, 0.495, 0.7807], ["S", "2i", 0.3211, 0.7459, 0.4355]], "relaxed_in": "r²SCAN+rVV10", "starting_structure": "a measured one from the Crystallography Open Database"}, "values": {"refractive_index_at_long_wavelengths": 1.88, "electronic_permittivity": 3.53, "refractive_index_at_589_nm": 1.96, "refractive_index_at_589_nm_by_polarisation": {"at 7° from b": 1.58, "nearly perpendicular to the bc plane": 2.03, "at 16° from c": 2.21}, "birefringence_at_long_wavelengths": 0.513, "birefringence_at_589_nm": 0.624, "abbe_number": 14, "onset_of_direct_absorption_at_1_per_μm_eV": 3.58, "onset_above_band_gap_eV": 0.06, "onset_of_direct_absorption_at_10_per_μm_eV": 3.63, "direct_absorption_at_589_nm_per_μm": 0, "efficiency_of_an_ideal_solar_cell_0.5_μm_thick_by_direct_absorption_percent": 0.9}, "ground_state": {"method": "r²SCAN+rVV10", "program": "dft", "energy_above_hull_meV_per_atom": 196, "magnetic_order": "none"}, "notes_on_the_results": {"notes": ["Every transition is moved up by 0.71 eV, which makes the least direct gap 3.58 eV, as in HSE06. The band gap in HSE06 is 3.52 eV, and without phonons nothing is absorbed between the two.", "The transition across r²SCAN+rVV10's least direct gap, at a point near k = (0.28, −0.04, 0.01), is weak: its Kane energy 2|p|²/m is 0.14 eV, as a mean over polarisations. The first transition at that point whose mean Kane energy is 1 eV or more lies 1.01 eV higher. But absorption is strong just above that gap, so the transition across the least direct gap doesn't describe the edge.", "Some polarisation reaches 1 per μm at 3.58 eV, and at 3.99 eV all of them do, a spread of 0.41 eV. The first polarisation lies at 24° from c and the last at 32° from a, 87° apart.", "Up to 11 eV, the mean ε₂, smoothed by 0.1 eV, has 6 peaks, of which the lowest in energy and the most prominent are 3.2 at 4.0 eV, 2.5 at 5.1 eV, 3.4 at 6.1 eV and 2.1 at 7.0 eV.", "The remaining notes are on the crystal's structure and ground state.", "Its volume ends 6% smaller than in the measured structure from which it began. The calculation leaves out thermal and zero-point expansion."]}, "run_times": {"this_property": ["HSE06 single point with band energies (51 atoms, 24 k-points, bands at 6 k-points): 62 s on 32 vCPUs (Intel Xeon).", "r²SCAN+rVV10 single point with independent-particle optics (51 atoms, 40 k-points, 20-point k-mesh for the optics, 211 bands, k·p interpolation between the k-points): 46 s on 16 vCPUs (Intel Xeon).", "r²SCAN+rVV10 single point with independent-particle optics (51 atoms, 40 k-points, 1 k-point for the optics, 71 empty bands): 57 s on 16 vCPUs (Intel Xeon).", "Together these used 61 vCPU-minutes."]}}